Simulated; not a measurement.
{"formula": "CuZn2AsO6", "space_group": "C2/c", "property": "band gap", "method": {"name": "HSE06, without phonons or spin–orbit coupling, but for the values that name the coupling", "program": "dft", "known_error": "In our one test on a compound with trivalent Cu, Ag or Au, the mixed-valent AgO, HSE06's gap was a few tenths of an eV narrower than the measured one, though it often overstates other metals' gaps between d levels."}, "notes": ["If this gap lies between the filled and the empty d levels of Cu, HSE06 may overstate it, since in pyrite it sets such levels over 1 eV farther apart than GW does (Zhang and Jiang, 2021, Front. Chem. 9, 747972).", "HSE06's band edges were sought on its k-mesh, at points where the ground state's bands lie at or near their edges, and where its own levels pointed to a narrower gap. So a place that symmetry doesn't fix is usually taken from those bands, and is only rough.", "Coordinates of k are in the reciprocal axes of the conventional cell."], "structure": {"cell": {"a": 9.384, "b": 8.365, "c": 5.327, "beta": 92.25}, "sites": [["Cu", "4e", 0, 0.0856, 0.25], ["Zn", "8f", 0.1814, 0.4002, 0.2879], ["As", "4e", 0, 0.7456, 0.25], ["O", "8f", 0.0942, 0.2402, 0.0693], ["O", "8f", 0.1113, 0.0844, 0.6441], ["O", "8f", 0.1281, 0.3919, 0.6427]], "relaxed_in": "r²SCAN", "starting_structure": "a calculated one from the Alexandria database"}, "values": {"band_gap_eV": 2.35, "gap_type": "indirect", "valence_top_at": "near k = (0.94, 0, 0.12)", "conduction_bottom_at": "zone-boundary point k = (0.5, 0.5, 0)", "least_direct_gap_eV": 2.44, "least_direct_gap_at": "zone-boundary point k = (0.5, 0.5, 0)", "band_gap_with_spin_orbit_eV": 2.35}, "ground_state": {"method": "r²SCAN", "program": "dft", "energy_above_hull_meV_per_atom": 49, "band_gap_eV": 0.78, "magnetic_order": "none"}, "notes_on_the_results": {"notes": ["Spin–orbit coupling doesn't change the gap in r²SCAN on this structure, and so is taken not to change HSE06's.", "In hindsight, the test on AgO probably shows no error of HSE06's."]}, "run_times": {"this_property": ["HSE06 single point with band energies (20 atoms, 80 k-points, bands at 6 k-points): 46 s on 16 vCPUs (AMD EPYC).", "r²SCAN+SOC single point with band energies (20 atoms, 80 k-points, with a search for the band edges over many further k-points): 25 s on 16 vCPUs (AMD EPYC).", "Together these used 19 vCPU-minutes.", "Of these, the runs added for a study of the band edges with spin–orbit coupling (methods run: r²SCAN+SOC) used 6.7 vCPU-minutes.", "A calculation may also rest on runs that weren't added for it."]}}